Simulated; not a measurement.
{"formula": "CuBSe2", "space_group": "Pna2_1", "property": "piezoelectric response", "method": {"name": "r²SCAN, from the Berry phases and stresses of strained cells, the Born charges and the vibrations at Γ, at 0 K", "program": "dft", "known_error": "In our tests of r²SCAN on three crystals like wurtzite, d₃₃ was 2 to 20% from the measured one, and a soft crystal's coefficients, or those whose electrons' and atoms' parts largely cancel, can be much further off."}, "notes": ["The coefficients are the independent ones of one domain, in Voigt's notation, with x along a and y in the plane of a and b. e is for a held strain, and d for a free crystal. Both change sign in the inverted crystal.", "The remaining notes are on the crystal's structure and ground state.", "r²SCAN puts Cu's and Ag's filled d levels too high, so such a compound's gap is typically 0.6 to 1.1 eV too narrow, and can close."], "caution": "Some of these results are doubtful; see the notes after them.", "values": {"largest_longitudinal_e_C_per_m2": 0.2, "largest_longitudinal_d_pC_per_N": 1.1, "largest_shear_d_pC_per_N": 1.6, "size_of_hydrostatic_d_pC_per_N": 0.4, "largest_longitudinal_g_mV_m_per_N": 13.1, "largest_thickness_coupling_k2_percent": 0.2, "largest_shear_thickness_coupling_k2_percent": 0.2, "largest_clamped_film_e31f_C_per_m2": 0.15, "largest_harvesting_figure_GPa": 0.26, "e_C_per_m2": {"e15": -0.04, "e24": -0.08, "e31": -0.02, "e32": -0.05, "e33": 0.2}, "d_pC_per_N": {"d15": -0.9, "d24": -1.6, "d31": -0.2, "d32": -0.5, "d33": 1.1}, "elastic_constants_GPa": {"C11": 170, "C12": 66.6, "C13": 46.2, "C22": 173, "C23": 46.6, "C33": 208, "C44": 50.8, "C55": 46.8, "C66": 54.4}}, "structure": {"cell": {"a": 6.137, "b": 7.381, "c": 5.986}, "sites": [["Cu", "4a", 0.0876, 0.1257, 0], ["B", "4a", 0.0647, 0.6266, 0.0084], ["Se", "4a", 0.0577, 0.6044, 0.6558], ["Se", "4a", 0.1072, 0.144, 0.607]], "relaxed_in": "r²SCAN", "starting_structure": "a calculated one from the Alexandria database"}, "ground_state": {"method": "r²SCAN", "program": "dft", "energy_above_hull_meV_per_atom": 44, "magnetic_order": "none"}, "notes_on_the_results": {"notes": ["The longitudinal e is largest in size along c, at +0.20 C/m². Of that, +0.55 comes from the electrons with the atoms held, and −0.35 from the atoms' shifts.", "A plate's most nearly longitudinal thickness vibration has a coupling k² of up to 0.2%, with the plate's normal along c. Along it, the static permittivity with the cell held is 9.8, and the stiffness against stretching is 208 GPa. A shear thickness vibration's k² is up to 0.2%, with the normal along (x, y, z) = (0.00, 0.54, 0.84). Its motion is along (x, y, z) = (0.00, 0.91, −0.42), with an e of 0.10 C/m² in size and a stiffness at zero field of 66.1 GPa. The static permittivity along that normal is 9.7.", "In a film that its substrate holds in the plane, the transverse coefficient e₃₁,f, which is the charge on its faces for a stretch in the plane, is up to 0.15 C/m² in size, with the film's normal along (x, y, z) = (0.00, 0.88, 0.47). With that normal, e₃₁,f is +0.15 C/m² for a stretch along (x, y, z) = (0.00, −0.47, 0.88), against +0.01 for one across that. Of the +0.15, +0.49 comes from the electrons with the atoms held, and −0.34 from the atoms' shifts. The harvesting figure e₃₁,f²/ε is up to 0.26 GPa, with the normal along (x, y, z) = (0.00, 0.89, 0.46), where the film's relative permittivity is 9.4.", "In size, the largest longitudinal d is 1.1 pC/N, along c. The largest voltage coefficient g of a plate with electrodes on its faces, which is d over the free crystal's permittivity, both along its normal, is 13.1 mV m/N, along c. The largest shear coefficient of any cut is 1.6 pC/N in size, with the field along (x, y, z) = (0.00, 0.50, 0.87), and the shear in a plane that contains the field. The hydrostatic coefficient, which is the polarisation that an equal pressure on all sides gives, is 0.4 pC/N in size. For a field along the polar axis, in whichever sense gives the larger result, the least of the three principal strain coefficients is −0.5 pC/N. That is no further from zero than its error of 0.8 pC/N, so its sign isn't settled.", "The electrons' and the atoms' parts largely cancel, so e and the figures that follow from it are rough."]}, "run_times": {"this_property": ["r²SCAN DFPT Γ-point phonons, permittivity and Born charges with their ground state (16 atoms, 72 k-points, further k-points of its own for the field's response): 2.1 min on 16 vCPUs (AMD EPYC).", "r²SCAN single point with Berry-phase polarisation, 7 runs (16 atoms, 80 k-points): 40 to 67 s each on 4 vCPUs (Intel Xeon), summing to 5.8 min.", "Together these used 57 vCPU-minutes."]}}